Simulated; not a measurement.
{"formula": "Fe5RuAl6", "space_group": "P2/m", "property": "altermagnetism and spin splitting", "method": {"name": "r²SCAN", "program": "dft", "known_error": "Its classing of a given order agreed with a second analysis for all 137 antiferromagnets in our tests, so it is as sure as the calculated order and structure."}, "notes": ["The remaining notes are on the crystal's structure and ground state.", "r²SCAN puts the magnetic metals Cr, Fe and Co too low in energy beside many of their compounds, so one that has been made can seem unstable, most of all where that element is among its competing phases.", "r²SCAN can give a metal moments that are too large, or that the real one lacks, and can choose the wrong order."], "structure": {"cell": {"a": 4.072, "b": 5.957, "c": 6.371, "beta": 104.43}, "sites": [["Fe", "1a", 0, 0, 0], ["Fe", "2m", 0.3596, 0, 0.6479], ["Fe", "2n", 0.3603, 0.5, 0.6492], ["Ru", "1b", 0, 0.5, 0], ["Al", "2j", 0.5, 0.2405, 0], ["Al", "4o", 0.131, 0.2451, 0.3194]], "relaxed_in": "r²SCAN", "starting_structure": "a calculated one from the Alexandria database"}, "values": {"is_altermagnet": false, "largest_spin_moment_within_a_sphere_μB": 2.15}, "ground_state": {"method": "r²SCAN", "program": "dft", "energy_above_hull_meV_per_atom": 81, "magnetic_order": "antiferromagnetic"}, "notes_on_the_results": {"notes": ["In the calculated order, spins are parallel out to 2.98 Å, and opposed in all of the Fe2–Fe2 pairs at 3.06 Å and in all of the Fe3–Fe3 pairs at 3.07 Å. That leaves out the Fe atoms with smaller moments. An element's sites are numbered as they come in the structure. The real crystal's pattern can be another.", "It isn't an altermagnet, since a translation takes one spin's atoms to the other's, which makes the two spins' bands the same at every k-point. None of the orders that were searched is one."]}}